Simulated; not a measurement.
{"formula": "Sr3Co2TaO9", "space_group": "C2", "property": "effective masses", "method": {"name": "r²SCAN+U without spin–orbit coupling or phonons, as the bare bands' conductivity masses, averaged over each edge's carriers at 300 K", "program": "The DFT code and BoltzTraP2 26.3.1", "known_error": "We have no test on magnets, whose masses depend strongly on the functional and the U."}, "notes": ["A carrier's mass is the harmonic mean over directions.", "The distance to the next band is the least at one k-point, among the states within 0.1 eV of the edge.", "Spin–orbit coupling on its heavy atoms can change the masses markedly.", "The moments are held in their order, which a real crystal may have lost at 300 K. Another order, even of nearly the same energy, can halve or double a heavy mass.", "These masses can depend strongly on the U, and with the same U two codes differed by a quarter in one of our tests. Real carriers in such a crystal may hop as small polarons, which are left out.", "The remaining notes are on the crystal's structure and ground state.", "In our tests on oxides, the gap in r²SCAN with a U missed measured ones by 0.5 eV on average, and was about as often too wide as too narrow.", "r²SCAN+U can choose the wrong magnetic order, or give one to a crystal that really has none.", "With a U, an order of the d orbitals can distort a crystal far more than it really does."], "caution": "Some of these results are doubtful; see the notes after them.", "structure": {"cell": {"a": 9.61, "b": 5.558, "c": 6.805, "beta": 90.55}, "sites": [["Sr", "2a", 0, 0, 0], ["Sr", "4c", 0.1655, 0.5024, 0.3239], ["Co", "4c", 0.1665, 0.5038, 0.8384], ["Ta", "2b", 0, 0.0072, 0.5], ["O", "2a", 0, 0.4853, 0], ["O", "4c", 0.082, 0.7702, 0.6728], ["O", "4c", 0.0845, 0.2717, 0.6658], ["O", "4c", 0.1673, 0.0115, 0.3359], ["O", "4c", 0.2496, 0.2043, 0.9936]], "relaxed_in": "r²SCAN+U (U = 2.3 eV on Co)", "starting_structure": "a calculated one from the Alexandria database"}, "values": {"electron_mass_mₑ": 1.2, "electron_masses_by_direction_mₑ": {"at 2° from [10−1]": 0.43, "along b": 7.9, "at 22° from [101]": 11}, "electron_density_of_states_mass_mₑ": 2.5, "effective_density_of_conduction_states_at_300_K_per_cm3": 1e+20, "distance_to_the_next_conduction_band_of_its_spin_eV": 0.73, "hole_mass_mₑ": 1.0, "hole_masses_by_direction_mₑ": {"at 12° from [10−1]": 0.47, "along b": 1.5, "at 7° from [101]": 4.7}, "hole_density_of_states_mass_mₑ": 1.8, "effective_density_of_valence_states_at_300_K_per_cm3": 6.1e+19, "distance_to_the_next_valence_band_of_its_spin_eV": 0.31}, "ground_state": {"method": "r²SCAN+U", "program": "dft", "energy_above_hull_meV_per_atom": 34, "magnetic_order": "antiferromagnetic"}, "notes_on_the_results": {"notes": ["HSE06 puts a band edge in another valley, so the masses may differ from these.", "The gap of these bands, 0.47 eV, is well under HSE06's, 1.24, but HSE06 can overstate the gaps of such compounds, so either may be the nearer.", "The real crystal may be a metal, without these band edges.", "The magnetic cell is twice as large as the crystal's primitive cell. That folds the bands, so the next band can be the same one, brought from another wavevector.", "The remaining notes are on the crystal's structure and ground state.", "The crystal's relaxation began in space group P-3m1 with 15 atoms in the primitive cell, and didn't keep that symmetry."]}, "run_times": {"this_property": ["r²SCAN+U single point with band energies, 6 runs (30 atoms, 120 k-points, spin-polarised): from 48 s (bands at 48 k-points) to 4.3 min (bands at 320 k-points) on 16 vCPUs (AMD EPYC), summing to 18 min.", "BoltzTraP2, band interpolation and Boltzmann transport (30 atoms, 10 bands, 666 irreducible k-points): 32 s on 4 vCPUs (AMD EPYC).", "Together these used 4.8 vCPU-hours."]}}